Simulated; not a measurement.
{"formula": "YCuTe2", "space_group": "P3m1", "property": "point defect", "of": {"defect": "Te vacancy", "site": ["Te", "1b", "1/3", "2/3", 0.7523]}, "method": {"name": "r²SCAN+rVV10 supercell at one k-point, searched from several starting structures in PBEsol, corrected for its size, and set against HSE06's band edges", "program": "VASP 6.6.1, with our DFT code for the band edges and the permittivity, and pydefect 0.10.1 for the correction", "known_error": "Seven anion vacancies' levels were 0.6 eV from measured ones on average; formation energies were 0.5 eV off for Schottky and Frenkel pairs, nearly all in halides, and a like calculation of neutral oxygen vacancies was 0.8 eV off."}, "notes": ["The remaining notes are on the crystal's structure and ground state.", "r²SCAN+rVV10 puts Cu's and Ag's filled d levels too high, so such a compound's gap is typically 0.6 to 1.1 eV too narrow, and can close.", "With spin–orbit coupling a gap in r²SCAN+rVV10 is usually too narrow, so it needn't be nearer the real one than the gap without."], "caution": "Some of these results are doubtful; see the notes after them.", "structure": {"cell": {"a": 4.323, "c": 6.856}, "sites": [["Y", "1a", 0, 0, 0], ["Cu", "1b", "1/3", "2/3", 0.3732], ["Te", "1b", "1/3", "2/3", 0.7523], ["Te", "1c", "2/3", "1/3", 0.2771]], "relaxed_in": "r²SCAN+rVV10", "starting_structure": "a calculated one from the Open Quantum Materials Database"}, "values": {"host_band_gap_eV": 1.13, "stable_charges": [2, 0], "further_charges_may_be_stable": true, "transition_levels": [{"charges": "+2/0", "above_valence_band_eV": 0.22, "below_conduction_band_eV": 0.91}], "formation_energy_with_fermi_level_at_valence_band_top_eV": {"+2": 2.53, "+1": 2.93, "0": 2.96}, "formation_energy_with_fermi_level_in_mid_gap_eV": 2.96, "growth_for_these_energies": {"favours_the_defect": "most", "chemical_potentials_from_elements_at_0_K_eV": {"Te": -0.19}, "in_equilibrium_with": ["the phases into which the crystal would decompose, in its place", "elemental Cu", "solid Cu₇Te₄ from OQMD"]}, "capture_of_a_carrier": {"charge_before": 2, "captures": "electron", "zero_phonon_line_eV": 0.73, "relaxation_energy_eV": 0.26, "mean_phonon_energy_meV": 12, "huang_rhys_factor": 21.6, "classical_barrier_to_nonradiative_capture_eV": 0.21, "emission_peak_if_radiative_eV": 0.47, "emission_width_at_300_K_eV": 0.28}}, "ground_state": {"method": "r²SCAN+rVV10", "program": "our DFT code", "energy_above_hull_meV_per_atom": 29, "magnetic_order": "none"}, "notes_on_the_results": {"notes": ["Charges from +2 to 0 were calculated, in a supercell of 48 atoms whose images lie 11.0 Å apart. There, at one mean-value k-point, away from Γ, VASP relaxed nine defect structures with PBEsol, and then, with r²SCAN+rVV10, the best at each charge that the defect held. A relaxation stops, often at its first step in the second functional, once it is predicted to gain under 4 meV more in the first or 8 meV in the second, and that gain is counted. One that runs out of steps may have up to 50 meV left. The size correction (after Kumagai and Oba) uses a static permittivity of 13.5 to 18.2 by axis. Of two sites it is on the one that is lowest at a charge of +2, by 0.69 eV in PBEsol. Its other charges were started only there, and on another site its levels may differ.", "Aligned by the mean electrostatic potential, HSE06's valence-band top lies 0.28 eV below r²SCAN+rVV10's, and its conduction-band bottom 0.09 eV above r²SCAN+rVV10's, whose gap is 0.76 eV with the supercell's settings. These values leave out spin–orbit coupling, which narrows the ground state's gap by 0.23 eV. Unless it is said below, a deep level stays put while those edges move, so its depth changes by that edge's shift.", "The level (+2/0) takes more than one electron at once (negative U), and there the charge +1 lies 0.18 eV higher.", "At a charge of +2, its nearest Cu (at first 2.60 Å away) moves about 0.75 Å outwards, and its 3 nearest Y (at first 3.02 Å away) move about 0.25 Å outwards. At a charge of 0, one Cu atom nearby moves 2.7 Å, into the empty site, and then has 3 Y at 2.98 Å.", "These energies put the crystal 29 meV per atom above its competing phases of other formulas, which is within the functional's error, so it is taken as level with them, which narrows the chemical potentials' range or fixes them.", "At a charge of +2 the defect can capture an electron from the conduction-band bottom, which frees 0.73 eV. The atoms then move, by 4.4 amu^½ Å in mass-weighted distance, and give 0.26 eV to phonons, so the emission peaks at 0.47 eV. Of that relaxation, 0.04 eV is the correction for the cell's size, mostly for the ions' polarisation beyond it. The motion and its forces are only those within the cell. By the forces that set off that motion, the phonons' mean energy is 12 meV, and so the Huang–Rhys factor is 22. That makes the band 0.13 eV wide at half its height in the cold, and 0.28 eV at 300 K. The two states' parabolas cross 0.21 eV up, which is the classical barrier to capture without light. Any error in HSE06's gap passes into these energies. This capture is at the level (+2/+1), 0.40 eV above the valence-band top and 0.73 eV below the conduction-band bottom. That isn't among the levels above, since the state at a charge of +1 misses being stable by 0.18 eV where it comes nearest. In that state, with one unpaired electron and 79% of the atoms' spin on three Y, its nearest Cu (at first 2.60 Å away) moves about 0.75 Å outwards, and its 3 nearest Y (at first 3.02 Å away) move about 0.05 Å outwards. Stiff modes rule the phonons' mean energy, so the Huang–Rhys factor is a lower bound. In our tests in GaN, this method's emission peaks were 0.15 to 0.9 eV too low.", "No run was made at a negative charge, since the search stops where PBEsol shows no level of the defect's own for more electrons, so such a state isn't ruled out. That near the valence-band top, and at so high a charge, (+2/0) may not lie in the gap at all, given the error of the correction for the cell's size.", "A separate search, for the crystal's doping limits, found this defect lower, with a formation energy at the valence-band top of 3.63 eV at a charge of −1, 4.47 eV at −2 and 5.99 eV at −3, though perhaps on another site. So a stable charge or a level may be missing or wrong here.", "The level (+2/0) lies inside r²SCAN's own valence band, and would leave the gap if it moved with that edge to HSE06's. At a charge of 0 it has in effect become Cu on Te's site beside a vacancy of Cu. No barrier to that change was calculated, so a plain vacancy may persist, with other levels. Only the nearest neighbours are listed, so longer bonds may be left out.", "The remaining notes are on the crystal's structure and ground state.", "Another structure of this formula, one from the Materials Project in space group P2/m, lies 7 meV per atom below the crystal."]}, "run_times": {"this_property": ["Our DFT code, r²SCAN single point, 2 runs (4 atoms): 6 s (108 k-points) and 9 s (450 k-points) on 4 vCPUs (AMD EPYC).", "Our DFT code, r²SCAN single point with band energies, 3 runs (4 atoms, 243 k-points): from 10 s (bands at 12 k-points) to 15 s (bands at 142 k-points) on 4 vCPUs (AMD EPYC), summing to 36 s.", "Our DFT code, HSE06 single point with band energies (4 atoms, 196 k-points, bands at 3 k-points): 43 s on 16 vCPUs (AMD EPYC).", "Our DFT code, HSE06 single point (4 atoms, 196 k-points): 27 s on 16 vCPUs (AMD EPYC).", "Our DFT code, r²SCAN single point with band energies (4 atoms, 240 k-points, bands at 4 k-points): 5 s on 4 vCPUs (AMD EPYC).", "Our DFT code, r²SCAN DFPT Γ-point phonons, permittivity and Born charges with their ground state (4 atoms, 196 k-points, 700-point k-mesh for the density and further k-points of its own for the field's response): 81 s on 4 vCPUs (AMD EPYC).", "pydefect, finite-size charge corrections, 10 runs: 2 to 3 s each on 4 vCPUs, summing to 27 s.", "Its runs, timed or not, include those on the perfect crystal, and any on an element, but not those behind its hull of competing phases."]}}